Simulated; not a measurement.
{"formula": "PdCu5Ga2", "space_group": "Pbam", "property": "optical response and colour of a metal", "method": {"name": "r²SCAN", "program": "dft", "known_error": "In our tests on 21 metals, its reflectance near 633 nm missed the measured one by 4 percentage points in the median, but by 19 to 28 in copper, TiN and AuAl₂, and in an earlier test by 38 in VN."}, "notes": ["The spectrum is that of independent particles, without local fields or spin–orbit coupling. The free electrons' damping isn't calculated, but taken as 0.1 eV. The transitions between bands are smeared by 0.1 eV, and their lifetimes, which would smooth peaks and dips, are left out.", "A reflectance is a flat surface's at normal incidence, and the colour is that of its mirror reflection in daylight. They and ε are means over polarisations. The film is free-standing and has that mean ε, and the sunlight is AM1.5G. The sphere is far smaller than the wavelength, and a value for a range is a mean over photon energy.", "r²SCAN puts the filled d bands of Cu too high, so any transitions from them begin too low, in a true metal by some tenths of an eV.", "The lowest plasmon is taken as the first energy at which ε₁ rises through zero with an ε₂ under 2, or under 5 if that zero is sharp. The strongest peak of energy loss can lie far higher. Over 8 eV ε₁ often grazes zero, so the plasmon can be many eV wide, and another zero could have counted. Its energy hasn't been tested against measurement."], "values": {"unscreened_plasma_energy_of_free_electrons_eV": 6.71, "least_unscreened_plasma_energy_over_polarisations_eV": 6.48, "polarisation_of_plasmon_and_onset": "none, as they are those of the mean ε", "lowest_plasmon_eV": 15.29, "interband_onset_eV": null, "reflectance_percent": {"450 nm": 59, "550 nm": 63, "633 nm": 64, "650 nm": 66}, "permittivity_at_633_nm": {"ε1": -8.8, "ε2": 12}, "interband_ε2": {"0.5 eV": 102, "0.75 eV": 44, "1 eV": 22, "1.25 eV": 12, "1.5 eV": 8.3, "2 eV": 12, "3 eV": 7.6, "5 eV": 7.0}, "plasmonic_quality_−ε1/ε2_at_633_nm": 0.73, "colour_CIELAB": {"L*": 83, "a*": -1, "b*": 3, "C*": 3}, "sunlight_absorbed_by_an_opaque_piece_percent": 25, "daylight_through_a_10_nm_film_percent": 31, "width_of_hyperbolic_range_eV": 0.0, "absorption_of_a_small_sphere_in_water_um2_per_um3": {"400 to 700 nm": 24, "700 to 1350 nm": 2.8}, "mean_interband_ε2_from_800_to_2500_nm": 31}, "structure": {"cell": {"a": 5.225, "b": 10.456, "c": 3.69}, "sites": [["Pd", "2a", 0, 0, 0], ["Cu", "2c", 0, 0.5, 0], ["Cu", "4g", 0.0094, 0.2558, 0], ["Cu", "4h", 0.2383, 0.6315, 0.5], ["Ga", "4h", 0.2443, 0.8755, 0.5]], "relaxed_in": "r²SCAN", "starting_structure": "a calculated one from the Alexandria database"}, "ground_state": {"method": "r²SCAN", "program": "dft", "energy_above_hull_meV_per_atom": 34, "magnetic_order": "none"}, "notes_on_the_results": {"notes": ["The DFT code found the electrons' ground state again for the spectrum, with its own PAW datasets, at the structure that an earlier build had relaxed. The spectrum's ε₁ includes, at each photon energy, the part from the empty bands above those that are summed, and from the atoms' cores where their datasets allow that.", "The free electrons' plasma energy is 6.71 eV (6.5 along a, 6.8 along b and 6.9 along c). The mean ε₁ first rises through zero at 3.96 eV, but with an ε₂ of 7.0 that is too damped to count as a plasmon. The lowest zero that is sharp, or has little loss, is the plasmon at 15.29 eV.", "Up to 8 eV, the mean ε₂ of the transitions between bands has a local peak of 13 at 2.2 eV. It is already over 1 at 0.3 eV, the lowest energy that is looked at, so no onset is given. A clear window, in which it stays under 1 just above the plasmon, is looked for only where the plasmon lies under 5 eV.", "At 633 nm, depending on the polarisation, it reflects 63% along a, 64% along b and 66% along c, a contrast of 3 points.", "The absorption of a small sphere of it in water has no strong, clear peak between 0.5 and 5 eV, but rises to 69 μm² per μm³ by 5 eV. The sphere's plasmon needs ε₁ near −3.5 and a small ε₂.", "From 4.07 eV to 4.22 eV, ε₁ is negative for one polarisation and positive for another, and that is the widest of several such stretches. But to count as hyperbolic it has to be larger in size than ε₂ in both, and no such range is 0.05 eV wide. Within that stretch it comes nearest at 4.13 eV, where ε is 0.33 + 7.6i along a, 0.28 + 7.9i along b and −0.33 + 8.0i along c."]}, "run_times": {"this_property": ["r²SCAN single point with independent-particle optics (16 atoms, 288 k-points, 78 empty bands, k·p interpolation between 144 of the k-points): 3.2 min on 16 vCPUs (Intel Xeon)."]}}